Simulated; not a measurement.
{"formula": "Lu2V2O7", "space_group": "Fd-3m", "property": "magnetic ground state among collinear orders", "method": {"name": "r²SCAN+U (U = 1 eV on V)", "program": "dft", "known_error": "On oxides and halides with a U in our tests, it told rightly whether a magnet has a net moment or is an antiferromagnet in 158 of 184, missed measured ordered moments by 0.3 μB on average, and gave an order to 10 of 11 that really have none."}, "notes": ["The moments are spins alone, and a site's is that within a sphere whose radius is about 0.4 of its atom's shortest bond.", "A U can give moments to a compound with one d electron that really has none, as it does the metal SrVO₃, and VO₂, whose ions really pair."], "caution": "Some of these results are doubtful; see the notes after them.", "values": {"magnetic_order": "ferromagnetic", "kind_of_order_is_decided_in_this_method": true, "net_moment_μB_per_formula_unit": 2.0, "magnetisation_T": 0.19, "site_moments_μB": {"V": 0.84}, "list_of_orders": [{"order": "parallel spins", "energy_meV_per_magnetic_atom": 0}, {"order": "spins opposed in 1/4 of the V–V pairs at 3.50 Å and half at 6.07 Å", "energy_meV_per_magnetic_atom": 5.9}, {"order": "spins opposed in 1/3 of the V–V pairs at 3.50 Å and 2/3 at 6.07 Å", "energy_meV_per_magnetic_atom": 7.8}, {"order": "spins opposed in 2/3 of the V–V pairs at 3.50 Å and 2/3 at 6.07 Å", "energy_meV_per_magnetic_atom": 14.4}]}, "measured": ["The measured magnetic order is ferromagnetic, at 5 K, by magnetisation measurements, on a polycrystal (Knoke et al., arXiv:cond-mat/0610680, 2006).", "The measured net moment is 1.94 μB per formula unit, at 5 K, by magnetisation measurements, on a polycrystal (Knoke et al., arXiv:cond-mat/0610680, 2006).", "A real order can be non-collinear, or repeat over a longer distance than any of the few arrangements that are calculated.", "A measured moment includes the orbital part, which a calculation without spin–orbit coupling leaves out.", "Measured: net moment 0.176 μB/atom (at 5 K, by magnetisation measurements, on a polycrystal).", "Measured: ordered moment 0.97 μB (powder, for V, 5 K, SQUID saturation moment per V).", "Measured: ordered moment 0.95 μB (powder, for V, 5 K, SQUID saturation moment per V).", "Measured: saturation moment per atom 0.169 μB (pyrochlore, 4.2 K)."], "structure": {"origin_choice": 2, "cell": {"a": 9.905}, "sites": [["Lu", "16c", 0, 0, 0], ["V", "16d", 0.5, 0.5, 0.5], ["O", "8a", 0.125, 0.125, 0.125], ["O", "48f", 0.4178, 0.125, 0.125]], "relaxed_in": "r²SCAN+U (U = 1 eV on V)", "starting_structure": "a calculated one from the Materials Project"}, "ground_state": {"method": "r²SCAN+U", "program": "dft", "energy_above_hull_meV_per_atom": 35}, "notes_on_the_results": {"notes": ["By their coarse meshes of k-points, the list's energies can be several meV off.", "This is the lowest state found from six collinear starts. The list's distances and energies, per V, are from rougher runs with fewer k-points, on the structure relaxed from parallel spins. With the full k-points, and relaxed only where that promised a gain, the best other state lies 5.9 meV per V higher. The list leaves out further states, from +14.8 up.", "The electrons with a U may settle in several states, and this is the lowest that a search found in this cell."]}}